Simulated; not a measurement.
{"formula": "Na4Np3PuTe8", "space_group": "R-3m", "property": "a calculation that gave no result", "of": {"calculation": "a fit to the energies of spin orders", "settings": {"transition": "Curie"}}, "method": {"name": "a fit to the energies of spin orders, for the crystal as relaxed in r²SCAN+rVV10", "program": "The DFT code for the ground state"}, "notes": ["The remaining notes are on the crystal's structure and ground state.", "A partly filled 5f shell has several states in r²SCAN, and a calculation can end in one that is up to 0.1 eV per atom above the lowest, with another gap and another ranking of the magnetic orders.", "The ground state's moments on neptunium and plutonium are the spins alone, without the orbital moments that spin–orbit coupling brings. The real moments on neptunium and plutonium, and their order, may be quite different, or they may vanish.", "Spin–orbit coupling, which is left out, splits the 5f bands of neptunium and plutonium, and may change the band gap markedly.", "r²SCAN+rVV10 can choose the wrong magnetic order, or give one to a crystal that really has none."], "caution": "The crystal's structure or ground state is in some doubt; see the notes after the results.", "structure": {"cell": {"a": 9.021, "c": 22.207}, "sites": [["Na", "3a", 0, 0, 0], ["Na", "9e", 0.5, 0, 0], ["Np", "9d", 0.5, 0, 0.5], ["Pu", "3b", 0, 0, 0.5], ["Te", "6c", 0, 0, 0.2472], ["Te", "18h", 0.1669, 0.8331, 0.0863]], "relaxed_in": "r²SCAN+rVV10", "starting_structure": "a calculated one from the Alexandria database"}, "ground_state": {"method": "r²SCAN+rVV10", "program": "dft", "energy_above_hull_meV_per_atom": 0, "magnetic_order": "ferromagnetic", "kind_of_order_is_decided_in_this_method": false}, "notes_on_the_results": {"notes": ["The calculation in r²SCAN+rVV10 gave no ordering temperature. The couplings were to be fitted to the energies of collinear orders. 14 runs were made, in cells of up to 32 atoms, of which 2 are left out, for moments that changed their sizes or directions. The k-meshes have 24 to 50 points. That leaves too few to fix the couplings, so there are no values. Spins that turn over or change size with their order don't follow a Heisenberg model.", "The remaining notes are on the crystal's structure and ground state.", "In r²SCAN+rVV10, a gap as narrow as this crystal's is often half the real one, or less."]}, "run_times": {"this_calculation": ["r²SCAN+rVV10 single point, 14 runs (spin-polarised): from 6.4 min (16 atoms, 50 k-points) to 94 min (32 atoms, 24 k-points) on 16 vCPUs, summing to 9.7 h.", "r²SCAN+rVV10 single point, with its SCF unconverged, 2 runs (32 atoms, 24 k-points, spin-polarised): 22 to 23 min each on 16 vCPUs (Intel Xeon).", "Together these used 167 vCPU-hours."]}}